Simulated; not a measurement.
{"formula": "La3Cu4Ga2", "space_group": "C2/m", "property": "optical response and colour of a metal", "method": {"name": "r²SCAN", "program": "dft", "known_error": "In our tests on 21 metals, its reflectance near 633 nm missed the measured one by 4 percentage points in the median, but by 19 to 28 in copper, TiN and AuAl₂, and in an earlier test by 38 in VN."}, "notes": ["The spectrum is that of independent particles, without local fields or spin–orbit coupling. The free electrons' damping isn't calculated, but taken as 0.1 eV. The transitions between bands are smeared by 0.1 eV, and their lifetimes, which would smooth peaks and dips, are left out.", "A reflectance is a flat surface's at normal incidence, and the colour is that of its mirror reflection in daylight. They and ε are means over polarisations. The film is free-standing and has that mean ε, and the sunlight is AM1.5G. The sphere is far smaller than the wavelength, and a value for a range is a mean over photon energy.", "r²SCAN puts the filled d bands of Cu too high, so any transitions from them begin too low, in a true metal by some tenths of an eV. r²SCAN misplaces the f levels of La, so the transitions from or to them are unreliable.", "The lowest plasmon is taken as the first energy at which ε₁ rises through zero with an ε₂ under 2, or under 5 if that zero is sharp. The strongest peak of energy loss can lie far higher. Over 8 eV ε₁ often grazes zero, so the plasmon can be many eV wide, and another zero could have counted. Its energy hasn't been tested against measurement."], "values": {"unscreened_plasma_energy_of_free_electrons_eV": 3.26, "least_unscreened_plasma_energy_over_polarisations_eV": 2.81, "polarisation_of_plasmon_and_onset": "in the direction in which the crystal conducts best", "lowest_plasmon_eV": 12.36, "interband_onset_eV": null, "reflectance_percent": {"450 nm": 50, "550 nm": 59, "633 nm": 63, "650 nm": 63}, "permittivity_at_633_nm": {"ε1": -8.9, "ε2": 17}, "interband_ε2": {"0.5 eV": 72, "0.75 eV": 69, "1 eV": 45, "1.25 eV": 32, "1.5 eV": 26, "2 eV": 16, "3 eV": 8.6, "5 eV": 7.3}, "plasmonic_quality_−ε1/ε2_at_633_nm": 0.51, "colour_CIELAB": {"L*": 81, "a*": -1, "b*": 9, "C*": 9}, "sunlight_absorbed_by_an_opaque_piece_percent": 37, "daylight_through_a_10_nm_film_percent": 30, "width_of_hyperbolic_range_eV": 0.0, "absorption_of_a_small_sphere_in_water_um2_per_um3": {"400 to 700 nm": 22, "700 to 1350 nm": 4.7}, "mean_interband_ε2_from_800_to_2500_nm": 48}, "structure": {"cell": {"a": 10.625, "b": 4.291, "c": 8.386, "beta": 100.37}, "sites": [["La", "2a", 0, 0, 0], ["La", "4i", 0.3722, 0, 0.6229], ["Cu", "4i", 0.0798, 0, 0.6433], ["Cu", "4i", 0.2621, 0, 0.9233], ["Ga", "4i", 0.3231, 0, 0.2223]], "relaxed_in": "r²SCAN", "starting_structure": "a calculated one from the Alexandria database"}, "ground_state": {"method": "r²SCAN", "program": "dft", "energy_above_hull_meV_per_atom": 45, "magnetic_order": "none"}, "notes_on_the_results": {"notes": ["The free electrons' plasma energy is 3.26 eV (3.6 along b, 3.3 at 29° from c and 2.8 at 18° from a). The plasmon is given for light polarised in the direction in which the crystal conducts best. That polarisation's ε₁ first rises through zero at 3.60 eV, but with an ε₂ of 8.2 that is too damped to count as a plasmon. The lowest zero that is sharp, or has little loss, is the plasmon at 12.36 eV.", "For light polarised in the direction in which the crystal conducts best, the ε₂ of the transitions between bands is already over 1 at 0.3 eV, the lowest energy that is looked at, so no onset is given. A clear window, in which it stays under 1 just above the plasmon, is looked for only where the plasmon lies under 5 eV.", "At 633 nm, by axis, ε is −15 + 20i at 34° from c, −7.1 + 15i along b and −4.9 + 17i at 23° from a. Depending on the polarisation, the reflectance runs from 58 to 70%, a contrast of 12 points.", "The absorption of a small sphere of it in water has no strong, clear peak between 0.5 and 5 eV, but rises to 72 μm² per μm³ by 5 eV. The sphere's plasmon needs ε₁ near −3.5 and a small ε₂.", "From 2.87 eV to 3.99 eV, ε₁ is negative for one polarisation and positive for another, and that is the widest of several such stretches. But to count as hyperbolic it has to be larger in size than ε₂ in both, and no such range is 0.05 eV wide. Within that stretch it comes nearest at 3.20 eV, where ε is −3.3 + 7.5i at 30° from c and 2.3 + 9.8i at 19° from a.", "The remaining notes are on the crystal's structure and ground state.", "Another structure of this formula, one from Alexandria in space group C2/m too but with its atoms arranged differently, lies 9 meV per atom below the crystal."]}, "run_times": {"this_property": ["r²SCAN single point with independent-particle optics (9 atoms, 320 k-points, 80-point k-mesh for the optics, 159 bands, k·p interpolation between the k-points): 2.4 min on 4 vCPUs (AMD EPYC)."]}}